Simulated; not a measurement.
{"formula": "Y4SiAs2S", "space_group": "P2/m", "property": "orbital make-up of the electronic states", "method": {"name": "r²SCAN, with Löwdin's projections of the states", "program": "our DFT code", "known_error": "In our tests on 61 crystals, our DFT code and VASP agreed within 0.05 eV on a centre and 1 point on a share nine times in ten, but another choice of orbitals often changes a share by 10 to 60% of itself, and typically moves a centre by 0.1 eV, or by 0.3 for an early metal's d and 0.7 for a metal's p."}, "notes": ["Our DFT code projects the states on free atoms' orbitals, made orthogonal by Löwdin's method, and our own script averages over energy, so counts and shares are approximate.", "A shell's centre is the mean energy of the middle 80% of its filled states, over all its element's atoms, and its marks are the means around their 10% and 90% points. Its count includes its share of the bonds, so a formally empty shell has one too.", "Energies are from the Fermi level, and states are counted down to −17 eV. A shell may have gaps between its marks, so its centre is a mean and needn't be a level. Weight in a distant band can pull a mark far out, and the centre too.", "Densities of states are of both spins, and are converged to about 5%, except beside narrow peaks and in dips. Those at the Fermi level are averaged over about 0.1 eV, so beside a steep edge they take in its tail.", "The rest of the states lies in shells that aren't named, such as most elements' outer s, or in no orbital, as between the atoms. Most metals' empty p shells aren't projected on, so their neighbours' counts and shares take in part of that weight.", "The d shell of Y is wide enough to take in part of the neighbours' states, so its weight in the filled states and at the Fermi level can be too high."], "values": {"filled_shells": {"Y 4d": {"electrons_per_atom": 2.0, "centre_eV": null, "lower_mark_eV": null, "upper_mark_eV": -0.8}, "Si 3p": {"electrons_per_atom": 3.2, "centre_eV": -1.31, "lower_mark_eV": -3.0, "upper_mark_eV": -0.5}, "As 4s": {"electrons_per_atom": 1.5, "centre_eV": -10.58, "lower_mark_eV": -10.9, "upper_mark_eV": -10.0}, "As 4p": {"electrons_per_atom": 4.0, "centre_eV": -2.48, "lower_mark_eV": -3.6, "upper_mark_eV": -1.4}, "S 3p": {"electrons_per_atom": 4.8, "centre_eV": -4.39, "lower_mark_eV": -4.9, "upper_mark_eV": -3.0}}, "states_at_the_fermi_level_per_eV_per_atom": 0.12, "mean_states_per_eV_per_atom_in_ranges_from_the_fermi_level": {"−1.5 to 0 eV": 0.46, "−0.3 to 0 eV": 0.15, "0 to 0.3 eV": 0.11, "0 to 1.5 eV": 0.24}, "shares_at_the_fermi_level_percent": {"Y 4d": 53, "Si 3p": 26, "As 4p": 16, "S 3p": 2, "the rest": 3}, "states_at_the_fermi_level_per_eV_per_atom_of_its_element": {"Y 4d": 0.12, "Si 3p": 0.24, "As 4s": 0.001, "As 4p": 0.074, "S 3p": 0.017}}, "structure": {"cell": {"a": 7.065, "b": 4.076, "c": 7.074, "beta": 109.31}, "sites": [["Y", "2m", 0.2497, 0, 0.7545], ["Y", "2n", 0.2475, 0.5, 0.2484], ["Si", "1a", 0, 0, 0], ["As", "1e", 0.5, 0.5, 0], ["As", "1g", 0.5, 0, 0.5], ["S", "1f", 0, 0.5, 0.5]], "relaxed_in": "r²SCAN", "starting_structure": "a calculated one from the Alexandria database"}, "ground_state": {"method": "r²SCAN", "program": "our DFT code", "energy_above_hull_meV_per_atom": 35, "magnetic_order": "none"}, "notes_on_the_results": {"notes": ["Part of Y 4d lies far down, among the s bands, which pull its lower mark down to −8.3 eV, and can pull its centre too, which comes out at −2.75 eV, so neither is given as a value.", "Within 1.5 eV of the Fermi level the density of states, per eV and atom and averaged over about 0.1 eV, is highest (0.72) at −1.35 eV. Within 1.5 eV of the Fermi level it is lowest (0.10) at +0.05 eV."]}, "run_times": {"this_property": ["Our DFT code, r²SCAN single point with density of states (8 atoms, 324 k-points, 1,600-point k-mesh for the density of states): 29 s on 16 vCPUs (AMD EPYC)."]}}